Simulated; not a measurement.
{"material": "GeBi₂Te₄ on WSi₂N₄", "family": "stacked monolayers of unlike semiconductors", "design": {"first": "WSi2N4", "second": "GeBi2Te4"}, "what": "The band offsets of one monolayer on another. The barrier for an electron is the second sheet's conduction edge less the first's, and for a hole the first's valence edge less the second's. Where a sheet's two faces are of different elements, the one named last faces the other sheet. A polar sheet's free structure may be given either way up. No sheet's stability was tested. Structures are Cartesian, in Å.", "method": "The programs are VASP 6.6.1 (our patched build r9) and our DFT code, both without spin polarisation. Each free sheet is relaxed in r²SCAN+rVV10 in VASP, within its structure type, after a rough relaxation in PBEsol. Its band edges against the vacuum are from HSE06 in VASP, plus a shift by spin–orbit coupling. Its r²SCAN edges, which are given for comparison, are also VASP's, without the coupling. For WSi₂N₄, the spin–orbit shift is from r²SCAN in VASP. For GeBi₂Te₄, the spin–orbit shift is the difference between HSE06's bands with and without the coupling, in our DFT code. That sheet's bands are then interpolated onto a finer k-mesh, with the help of r²SCAN's bands with the coupling, also from our DFT code. A slightly strained common cell gives the spacing, the binding and the dipole that joining makes, which is added to the offsets. The stack is relaxed in r²SCAN+rVV10 in VASP, with no dipole correction. Its binding and dipole are from single points in r²SCAN+rVV10 in our DFT code, with a dipole correction and without spin–orbit coupling. The common cell stands for a twisted or incommensurate stack, on which the spacing and binding depend. The sheets' mixing of states and screening of each other are left out, as are excitons, and an alloy is one ordered cell. The check against measurements used only VASP, with spin–orbit shifts from r²SCAN, so the steps in our DFT code are untested against measurement.", "check_against_measurements": {"summary": "No barrier for electrons was scored against a measurement in this family. Five between dichalcogenides of Mo, W or Pt were missed by 0.07 eV on average (Baranowski 2017, Li 2021, Catanzaro 2023, Zhao 2024, Zhang 2025). The one that was found for another sheet, from MoS₂ into BN, is converted from two measurements for holes that disagree (Xing 2020, Huberich 2026), and the calculation is 1.3 eV under their mean. The barrier for holes failed its check, mostly through doubtful measurements that it missed by up to 2.8 eV, as from WSe₂ into SnS₂ (Zribi 2019). It was 0.4 to 0.5 eV too small into BN from three dichalcogenides (Ulstrup 2019, Sushko 2020, Magorrian 2022), and 0.4 too large from MoSe₂ into PbI₂ (Xiao 2020). From WS₂ into GaS it is 0.97 eV, against 0.58 for stoichiometric GaS and 0.92 for a sulphur-poor film (Lu 2021). The least change below is a guess from those misses. No binding energy was checked.", "properties": {"barrier for electrons": {"bar": "unchecked", "least_change_taken_as_resolved": "0.6 eV"}}, "failed": {"barrier for holes": "an error in a change of 1.12 eV, against a bar of 0.35 and 1.07 for predicting no change, mostly through three doubtful measurements among nine"}}, "caution": "Some of these results are doubtful; see the notes after them.", "first": {"name": "WSi2N4", "formula": "WSi2N4", "structure_type": "seven planes, like MoSi₂N₄", "edges_against_the_facing_vacuum_eV": {"r2SCAN": {"valence": -5.199, "conduction": -2.913}, "HSE06": {"valence": -5.583, "conduction": -2.824}, "HSE06_with_spin_orbit_shift": {"valence": -5.598, "conduction": -2.868}}, "edges_in_this_cell's_zone": ["Γ", "K"], "gap_eV": 2.73, "least_direct_gap_eV": 2.76, "vacuum_rise_from_far_to_facing_side_eV": 0.0, "before_relaxing": {"symbols": ["N", "Si", "N", "W", "N", "Si", "N"], "cell": [[2.9484, 0.0, 0.0], [-1.4742, 2.553389, 0.0], [0.0, 0.0, 21.318539]], "positions": [[1.4742, 0.85113, 7.0], [0.0, 1.70226, 7.643982], [0.0, 1.70226, 9.463982], [0.0, 0.0, 10.659269], [0.0, 1.70226, 11.854557], [0.0, 1.70226, 13.674557], [1.4742, 0.85113, 14.318539]]}, "relaxed": {"symbols": ["N", "Si", "N", "W", "N", "Si", "N"], "cell": [[2.895136, 0.0, 0.0], [-1.447568, 2.507261, 0.0], [0.0, 0.0, 20.969224]], "positions": [[1.447568, 0.835754, 7.0], [0.0, 1.671507, 7.492922], [0.0, 1.671507, 9.227917], [0.0, -0.0, 10.484612], [0.0, 1.671507, 11.741307], [0.0, 1.671507, 13.476302], [1.447568, 0.835754, 13.969224]]}}, "second": {"name": "GeBi2Te4", "formula": "GeBi2Te4", "structure_type": "seven planes, like GeBi₂Te₄", "edges_against_the_facing_vacuum_eV": {"r2SCAN": {"valence": -5.325, "conduction": -4.1}, "HSE06": {"valence": -5.469, "conduction": -4.064}, "HSE06_with_spin_orbit_shift": {"valence": -5.32, "conduction": -4.788}}, "edges_in_this_cell's_zone": ["0.39 Å⁻¹ from Γ", "Γ"], "gap_eV": 0.532, "least_direct_gap_eV": 0.641, "vacuum_rise_from_far_to_facing_side_eV": -0.0, "before_relaxing": {"symbols": ["Ge", "Te", "Te", "Bi", "Bi", "Te", "Te"], "cell": [[4.359044, 0.0, 0.0], [-2.179522, 3.775043, 0.0], [0.0, 0.0, 25.003277]], "positions": [[0.0, -0.0, 12.501639], [0.0, 2.516695, 10.839221], [2.179522, 1.258348, 14.164056], [2.179522, 1.258348, 8.738239], [0.0, 2.516695, 16.265038], [0.0, -0.0, 7.0], [0.0, -0.0, 18.003277]]}, "relaxed": {"symbols": ["Ge", "Te", "Te", "Bi", "Bi", "Te", "Te"], "cell": [[4.322099, 0.0, 0.0], [-2.161049, 3.743047, 0.0], [0.0, 0.0, 25.002492]], "positions": [[0.0, 0.0, 12.501247], [0.0, 2.495365, 10.846058], [2.161049, 1.247682, 14.156435], [2.161049, 1.247682, 8.742916], [-0.0, 2.495365, 16.259577], [0.0, 0.0, 7.000001], [0.0, 0.0, 18.002493]]}}, "alignment": "type I, with both carriers lowest in GeBi₂Te₄", "barriers_from_first_into_second_eV": {"electron": -1.791, "hole": -0.407}, "stack": {"principal_strains": [[-0.0113, -0.0113], [0.0117, 0.0117]], "spacing_A": 3.569, "rigid_binding_meV_per_A2": 15.31, "rise_of_second_sheet_by_the_dipole_eV": 0.128, "before_relaxing": {"symbols": ["N", "Si", "N", "W", "N", "Si", "N", "N", "Si", "N", "W", "N", "Si", "N", "N", "Si", "N", "W", "N", "Si", "N", "N", "Si", "N", "W", "N", "Si", "N", "N", "Si", "N", "W", "N", "Si", "N", "N", "Si", "N", "W", "N", "Si", "N", "N", "Si", "N", "W", "N", "Si", "N", "Ge", "Te", "Te", "Bi", "Bi", "Te", "Te", "Ge", "Te", "Te", "Bi", "Bi", "Te", "Te", "Ge", "Te", "Te", "Bi", "Bi", "Te", "Te"], "cell": [[7.57345, 0.0, 0.0], [3.786725, 6.5588, 0.0], [0.0, 0.0, 35.256716]], "positions": [[8.11441, 5.934152, 7.0], [7.57345, 4.372533, 7.492922], [7.57345, 4.372533, 9.227917], [9.196332, 4.684857, 10.484612], [7.57345, 4.372533, 11.741307], [7.57345, 4.372533, 13.476302], [8.11441, 5.934152, 13.969224], [5.950567, 4.060209, 7.0], [5.409607, 2.498591, 7.492922], [5.409607, 2.498591, 9.227917], [7.032489, 2.810914, 10.484612], [5.409607, 2.498591, 11.741307], [5.409607, 2.498591, 13.476302], [5.950567, 4.060209, 13.969224], [3.786725, 2.186267, 7.0], [3.245765, 0.624648, 7.492922], [3.245765, 0.624648, 9.227917], [4.868646, 0.936971, 10.484612], [3.245765, 0.624648, 11.741307], [3.245765, 0.624648, 13.476302], [3.786725, 2.186267, 13.969224], [1.622882, 0.312324, 7.0], [4.868647, 5.309505, 7.492922], [4.868647, 5.309505, 9.227917], [6.491528, 5.621829, 10.484612], [4.868647, 5.309505, 11.741307], [4.868647, 5.309505, 13.476302], [1.622882, 0.312324, 13.969224], [3.245764, 4.997181, 7.0], [2.704804, 3.435562, 7.492922], [2.704804, 3.435562, 9.227917], [4.327686, 3.747886, 10.484612], [2.704804, 3.435562, 11.741307], [2.704804, 3.435562, 13.476302], [3.245764, 4.997181, 13.969224], [8.655371, 3.123238, 7.0], [8.114411, 1.561619, 7.492922], [8.114411, 1.561619, 9.227917], [2.163843, 1.873943, 10.484612], [8.114411, 1.561619, 11.741307], [8.114411, 1.561619, 13.476302], [8.655371, 3.123238, 13.969224], [6.491528, 1.249295, 7.0], [9.737293, 6.246476, 7.492922], [9.737293, 6.246476, 9.227917], [0.0, 0.0, 10.484612], [9.737293, 6.246476, 11.741307], [9.737293, 6.246476, 13.476302], [6.491528, 1.249295, 13.969224], [7.88345, 4.542533, 22.75547], [6.621208, 2.356266, 24.410659], [5.358967, 4.542533, 21.100282], [5.358967, 4.542533, 26.513801], [6.621208, 2.356266, 18.99714], [7.88345, 4.542533, 28.256716], [7.88345, 4.542533, 17.254224], [4.096725, 2.356267, 22.75547], [2.834484, 0.17, 24.410659], [1.572242, 2.356267, 21.100282], [1.572242, 2.356267, 26.513801], [2.834484, 0.17, 18.99714], [4.096725, 2.356267, 28.256716], [4.096725, 2.356267, 17.254224], [0.31, 0.17, 22.75547], [2.834483, 4.542533, 24.410659], [5.358968, 0.17, 21.100282], [5.358968, 0.17, 26.513801], [2.834483, 4.542533, 18.99714], [0.31, 0.17, 28.256716], [0.31, 0.17, 17.254224]]}, "relaxed": {"symbols": ["N", "Si", "N", "W", "N", "Si", "N", "N", "Si", "N", "W", "N", "Si", "N", "N", "Si", "N", "W", "N", "Si", "N", "N", "Si", "N", "W", "N", "Si", "N", "N", "Si", "N", "W", "N", "Si", "N", "N", "Si", "N", "W", "N", "Si", "N", "N", "Si", "N", "W", "N", "Si", "N", "Ge", "Te", "Te", "Bi", "Bi", "Te", "Te", "Ge", "Te", "Te", "Bi", "Bi", "Te", "Te", "Ge", "Te", "Te", "Bi", "Bi", "Te", "Te"], "cell": [[7.57345, 0.0, 0.0], [3.786725, 6.5588, 0.0], [0.0, 0.0, 35.536977]], "positions": [[8.11457, 5.933911, 7.000507], [7.573354, 4.372439, 7.505637], [7.573426, 4.372444, 9.237533], [9.195903, 4.685252, 10.503321], [7.573337, 4.372432, 11.770887], [7.573449, 4.37255, 13.504024], [8.114573, 5.935998, 14.004797], [5.950515, 4.060518, 7.000447], [5.409721, 2.499174, 7.505234], [5.409827, 2.498863, 9.237414], [7.032971, 2.81106, 10.503326], [5.410981, 2.499549, 11.768669], [5.4104, 2.498924, 13.499994], [5.949841, 4.059851, 14.009152], [3.786649, 2.186207, 7.000407], [3.246105, 0.62415, 7.505142], [3.245865, 0.624345, 9.237222], [4.869139, 0.937207, 10.50291], [3.24605, 0.623215, 11.766679], [3.245748, 0.623828, 13.496922], [3.786042, 2.185973, 13.993984], [1.622936, 0.311788, 7.00016], [4.868063, 5.309052, 7.505106], [4.868118, 5.309272, 9.237358], [6.491314, 5.621202, 10.503051], [4.868237, 5.309292, 11.770384], [4.868521, 5.309205, 13.502201], [1.624328, 0.312231, 14.00367], [3.245155, 4.997259, 7.0], [2.704098, 3.435386, 7.505168], [2.704478, 3.435665, 9.237351], [4.327403, 3.747919, 10.50311], [2.703389, 3.436559, 11.768183], [2.70397, 3.43641, 13.499096], [3.245429, 4.996909, 14.008597], [8.654958, 3.123045, 7.000456], [8.114835, 1.56136, 7.505112], [8.114605, 1.561231, 9.237362], [2.163811, 1.873766, 10.502867], [8.114181, 1.561197, 11.769928], [8.114569, 1.561277, 13.501517], [8.656311, 3.122369, 14.007124], [6.491718, 1.24963, 7.000061], [9.737178, 6.246972, 7.505083], [9.737563, 6.246883, 9.237304], [0.000112, -8.7e-05, 10.503567], [9.738188, 6.246651, 11.770091], [9.737871, 6.246848, 13.501821], [6.491557, 1.249732, 14.007472], [7.883121, 4.544217, 23.055453], [6.621253, 2.356479, 24.71389], [5.358499, 4.542962, 21.398117], [5.358538, 4.541465, 26.816059], [6.621267, 2.356806, 19.296414], [7.883607, 4.542638, 28.536912], [7.882113, 4.541529, 17.572188], [4.09493, 2.354575, 23.053733], [2.834709, 0.169739, 24.713726], [1.573061, 2.356394, 21.399326], [1.571569, 2.357411, 26.816186], [2.834373, 0.16857, 19.296844], [4.096906, 2.356175, 28.536977], [4.099361, 2.357366, 17.57618], [0.311962, 0.170917, 23.053901], [2.834419, 4.542598, 24.713914], [5.35864, 0.169887, 21.398784], [5.359651, 0.169797, 26.816175], [2.83458, 4.543293, 19.297205], [0.309691, 0.169807, 28.536502], [0.308541, 0.169523, 17.572964]]}}, "notes_on_the_results": {"warnings": ["One barrier is too near zero for this method to settle the type of alignment."]}, "run_times": ["HSE06 bands of a free sheet in our DFT code, on 12×12 k-points (7 atoms): 44 s on 16 vCPUs (Intel Xeon).", "HSE06 bands of a free sheet with spin–orbit coupling in our DFT code, on 12×12 k-points (7 atoms): 2,138 s on 16 vCPUs (Intel Xeon).", "r²SCAN bands of a free sheet with spin–orbit coupling in our DFT code, on 24×24 k-points (7 atoms): 29 s on 16 vCPUs (Intel Xeon).", "single point in r²SCAN+rVV10, in our DFT code, 3 runs (21 to 70 atoms): 34 to 52 s each on 8 vCPUs (AMD EPYC, Intel Xeon)."]}